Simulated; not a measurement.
{"formula": "Sr2AuSi", "space_group": "P2_1/m", "property": "Bader charges", "method": {"name": "r²SCAN, with Bader's analysis of the density", "program": "our DFT code", "known_error": "In our tests on over 100 crystals, our DFT code's and VASP's mean charges of an element differed by 0.01 e in the median, and by about 0.3 e at most, in perchlorates, where our DFT code's match a calculation with all the electrons."}, "notes": ["A Bader charge is not an oxidation state: in a salt it's usually smaller, and in an alloy it also counts how the atoms share the space.", "Our own script averages the atoms' charges, and gives any maximum of the density on a bond between two like atoms of a non-metal or metalloid to those atoms.", "Electrons between the atoms, as in an electride, count as an atom's unless the density has a maximum there.", "The values leave out spin–orbit coupling."], "structure": {"cell": {"a": 6.047, "b": 4.542, "c": 8.867, "beta": 106.66}, "sites": [["Sr", "2e", 0.2121, 0.25, 0.4226], ["Sr", "2e", 0.7169, 0.25, 0.9332], ["Au", "2e", 0.1766, 0.25, 0.7753], ["Si", "2e", 0.6617, 0.25, 0.2822]], "relaxed_in": "r²SCAN", "starting_structure": "a calculated one from the Alexandria database"}, "values": {"mean_charges_e": {"Sr": 1.34, "Au": -1.54, "Si": -1.13}, "mean_basin_volumes_Å3": {"Sr": 21.9, "Au": 37.7, "Si": 35.3}}, "ground_state": {"method": "r²SCAN", "program": "our DFT code", "energy_above_hull_meV_per_atom": 65, "magnetic_order": "none"}, "run_times": {"this_property": ["Our DFT code, r²SCAN single point with Bader charges (8 atoms, 378 k-points): 9 s on 16 vCPUs (AMD EPYC)."]}}